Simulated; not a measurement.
{"formula": "Sc2ZrFeCu2Al3", "space_group": "Amm2", "property": "electric field gradients and quadrupole couplings", "method": {"name": "r²SCAN", "program": "dft", "known_error": "In our tests on 74 crystals, none a known magnet or with a U, 83 quadrupole couplings lay typically 10% from the measured ones, but small ones can be far off, and in four salts with nearly degenerate d orbitals Fe's Mössbauer splittings were mostly 1.6 to 3 times too large."}, "notes": ["The gradients are for atoms at rest. Vzz is the tensor's principal value of largest size. A coupling is the size of eQVzz/h, for the isotope's tabulated quadrupole moment Q (Stone, IAEA, INDC(NDS)-0833, 2021). A site's number counts its element's sites in the structure's order.", "The remaining notes are on the crystal's structure and ground state.", "r²SCAN puts the magnetic metals Cr, Fe and Co too low in energy beside many of their compounds, so one that has been made can seem unstable, most of all where that element is among its competing phases.", "r²SCAN can give a metal moments that are too large, or that the real one lacks, and can choose the wrong order."], "caution": "Some of these results are doubtful; see the notes after them.", "values": {"sites": {"Sc": {"Vzz_1e21_V_per_m2": -2.5, "asymmetry": 0.16, "isotope": "45Sc", "quadrupole_coupling_size_MHz": 13.3, "highest_NQR_line_MHz": 2.85}, "Zr": {"Vzz_1e21_V_per_m2": -2.13, "asymmetry": 0.84, "isotope": "91Zr", "quadrupole_coupling_size_MHz": 9.08, "highest_NQR_line_MHz": 2.47}, "Fe": {"Vzz_1e21_V_per_m2": -4.34, "asymmetry": 0.42}, "Cu": {"Vzz_1e21_V_per_m2": -3.85, "asymmetry": 0.92, "Vzz_axis": "along a", "isotope": "63Cu", "quadrupole_coupling_size_MHz": 20.5, "highest_NQR_line_MHz": 11.6}, "Al1": {"Vzz_1e21_V_per_m2": -1.49, "asymmetry": 0.8, "isotope": "27Al", "quadrupole_coupling_size_MHz": 5.28, "highest_NQR_line_MHz": 1.44}, "Al2": {"Vzz_1e21_V_per_m2": -1.34, "asymmetry": 0.47, "isotope": "27Al", "quadrupole_coupling_size_MHz": 4.75, "highest_NQR_line_MHz": 1.37}}}, "structure": {"cell": {"a": 4.111, "b": 11.376, "c": 6.386}, "sites": [["Sc", "4d", 0, 0.2108, 0], ["Zr", "2a", 0, 0, 0.3813], ["Fe", "2a", 0, 0, 0.8059], ["Cu", "4e", 0.5, 0.1668, 0.2937], ["Al", "2b", 0.5, 0, 0.0403], ["Al", "4e", 0.5, 0.1194, 0.6745]], "relaxed_in": "r²SCAN", "starting_structure": "a calculated one from the Open Quantum Materials Database"}, "ground_state": {"method": "r²SCAN", "program": "dft", "energy_above_hull_meV_per_atom": 76, "magnetic_order": "antiferromagnetic"}, "notes_on_the_results": {"notes": ["By Löwdin's projections, Cu's d orbitals hold 9.67 electrons, and dxy + dx²−y² − (dxz + dyz)/2 − dz² is +0.01, with z along the axis of Vzz. These counts move charge from anions to cations, so they compare only between sites with like neighbours, and to about 0.03 electron. A positive imbalance makes Vzz more positive, but uneven p orbitals, which aren't counted, often outweigh it.", "At Sc, Zr, Fe, Al1 and Al2, a coarser mesh of k-points may change the gradient by up to a quarter, or by 0.04 × 10²¹ V/m² where it is small.", "The gradients are those of the magnetic state, whose order, uneven filling of the orbitals or slight distortion can give a site a gradient or an asymmetry that the structure's symmetry forbids. Where it makes a site's atoms differ, the largest is given. Vzz runs from −2.50 to −2.40 at Sc. An NQR line leaves out the hyperfine field of that order, which would split it.", "Where the asymmetry is near 1, Vzz's sign and axis say little."]}, "run_times": {"this_property": ["r²SCAN single point with electric field gradients, 2 runs (18 atoms, spin-polarised): 2.1 min (336 k-points) and 3.1 min (640 k-points) on 16 vCPUs (AMD EPYC).", "r²SCAN single point (18 atoms, 336 k-points, spin-polarised): 2.4 min on 16 vCPUs (AMD EPYC).", "Together these used 2.0 vCPU-hours."]}}